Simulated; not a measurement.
{"formula": "Ba3ZnTa2O9", "space_group": "P-3m1", "property": "electronic permittivity and Born charges", "method": {"name": "HSE06 perturbation theory, with the ions held, on the structure from r²SCAN", "program": "dft", "known_error": "In our tests of HSE06 on 19 crystals without moments, the electronic permittivity was typically 2% from the measured one, and at worst 35% too low."}, "notes": ["The indices and the reflectance, at normal incidence, hold well below the gap and above the vibrations, and the polarisability is by Clausius and Mossotti's relation. A single permittivity is a mean over directions, and the single index and the reflectance follow from the mean electronic permittivity. The principal indices are listed lowest first, and the birefringence is their spread.", "Tensors have x along a and y in the plane of a and b, and a Born tensor is that of the atom at its site's listed position, with a row for each direction of the field. An element's sites are numbered in the structure's order.", "The structure's stability wasn't tested in HSE06.", "The values leave out spin–orbit coupling.", "The remaining notes are on the crystal's structure and ground state.", "In a wide-gap oxide of Ti, V, Nb, Ta, Mo or W, the gap in r²SCAN is typically 0 to 15% below the measured edge of absorption, by our tests.", "With spin–orbit coupling a gap in r²SCAN is usually too narrow, so it needn't be nearer the real one than the gap without."], "values": {"electronic_permittivity": 4.23, "refractive_index": 2.06, "principal_refractive_indices": [2.046, 2.062, 2.062], "birefringence": 0.016, "reflectance_below_the_gap": 0.12, "electronic_polarisability_Å3_per_formula_unit": 25.5, "electronic_permittivity_tensor": [[4.25, 0, 0], [0, 4.25, 0], [0, 0, 4.19]], "born_charges_e": [{"site": "Ba1", "mean": 2.75, "tensor": [[2.97, 0, 0], [0, 2.97, 0], [0, 0, 2.32]]}, {"site": "Ba2", "mean": 2.78, "tensor": [[2.68, 0, 0], [0, 2.68, 0], [0, 0, 3.0]]}, {"site": "Zn", "mean": 3.02, "tensor": [[2.98, 0, 0], [0, 2.98, 0], [0, 0, 3.09]]}, {"site": "Ta", "mean": 6.52, "tensor": [[6.66, 0, 0], [0, 6.66, 0], [0, 0, 6.24]]}, {"site": "O1", "mean": -2.92, "tensor": [[-1.89, 0, 0], [0, -3.99, -1.59], [0, -1.39, -2.86]]}, {"site": "O2", "mean": -2.61, "tensor": [[-2.97, 0.58, -0.73], [0.58, -2.3, 0.42], [-0.77, 0.44, -2.55]]}]}, "structure": {"cell": {"a": 5.784, "c": 7.115}, "sites": [["Ba", "1a", 0, 0, 0], ["Ba", "2d", "1/3", "2/3", 0.3384], ["Zn", "1b", 0, 0, 0.5], ["Ta", "2d", "1/3", "2/3", 0.8245], ["O", "3e", 0.5, 0, 0], ["O", "6i", 0.1724, 0.8276, 0.6765]], "relaxed_in": "r²SCAN", "starting_structure": "a calculated one from the Materials Project"}, "ground_state": {"method": "r²SCAN", "program": "dft", "energy_above_hull_meV_per_atom": 0, "magnetic_order": "none"}, "run_times": {"this_property": ["HSE06 single point (15 atoms, 18 k-points): 8 s on 16 vCPUs (AMD EPYC).", "HSE06 DFPT permittivity and Born charges with their ground state (15 atoms, 18 k-points, further k-points of its own for the field's response): 45 s on 16 vCPUs (AMD EPYC).", "Together these used 14 vCPU-minutes."]}}